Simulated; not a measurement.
{"formula": "BaNi2Sb2", "space_group": "C2/m", "property": "electric field gradients and quadrupole couplings", "method": {"name": "r²SCAN", "program": "our DFT code", "known_error": "In our tests on 74 crystals, 83 quadrupole couplings of various elements lay typically 10% from the measured ones, and within 25% four times in five, though small ones can be far off."}, "notes": ["The gradients are for atoms at rest. Vzz is the tensor's principal value of largest size. A coupling is the size of eQVzz/h, for the isotope's tabulated quadrupole moment Q (Stone, IAEA, INDC(NDS)-0833, 2021).", "Spin–orbit coupling is left out, which can move the gradients at and beside Sb. In our tests it moved some heavy elements' by next to nothing, and Bi's in Bi₂Se₃ by over half.", "The gradient at Ni is less sure than the known error says. In our repeats of gradients over 0.3 × 10²¹ V/m² that passed our other checks, our DFT code's and VASP's sizes differed by over a quarter at 17 of 48 sites of Ni and 12 of 44 of Ir, against 4% of all others."], "caution": "Some of these results are doubtful; see the notes after them.", "values": {"sites": {"Ba": {"Vzz_1e21_V_per_m2": -5.35, "asymmetry": 0.27, "isotope": "137Ba", "quadrupole_coupling_size_MHz": 30.5, "highest_NQR_line_MHz": 15.4}, "Ni": {"Vzz_1e21_V_per_m2": -1.54, "asymmetry": 0.8, "isotope": "61Ni", "quadrupole_coupling_size_MHz": 6.04, "highest_NQR_line_MHz": 3.33}, "Sb": {"Vzz_1e21_V_per_m2": 22.3, "asymmetry": 0.33, "Vzz_axis": "at 89° to its shortest bond (to Ni)", "isotope": "121Sb", "quadrupole_coupling_size_MHz": 293, "highest_NQR_line_MHz": 86.2}}}, "structure": {"cell": {"a": 12.157, "b": 4.405, "c": 4.595, "beta": 109.44}, "sites": [["Ba", "2a", 0, 0, 0], ["Ni", "4i", 0.2459, 0, 0.8254], ["Sb", "4i", 0.3429, 0, 0.3987]], "relaxed_in": "r²SCAN", "starting_structure": "a calculated one, made by putting other elements into a structure from the Materials Project or the Crystallography Open Database and relaxing it with the learned potential PET-OMat"}, "ground_state": {"method": "r²SCAN", "program": "our DFT code", "energy_above_hull_meV_per_atom": 0, "magnetic_order": "none"}, "notes_on_the_results": {"notes": ["By Löwdin's projections, Sb's p orbital along the axis of Vzz holds 1.10 electrons, and the two across it 1.27 each on average. These counts move charge from anions to cations, so they compare only between sites with like neighbours, and to about 0.03 electron. In our tests an imbalance of under 0.2 electron followed the gradient poorly.", "At Ba and Ni, a coarser mesh of k-points may change the gradient by up to a quarter, or by 0.04 × 10²¹ V/m² where it is small.", "The remaining notes are on the crystal's structure and ground state.", "Only estimates put some other structures of this formula higher, so one may still be lower. They rest partly on a stored DFT result in our DFT code's r²SCAN+rVV10, shifted by a fit to the scale of our DFT code's r²SCAN, and partly on a structure that a learned potential relaxed, and DFT didn't."]}, "run_times": {"this_property": ["Our DFT code, r²SCAN single point with electric field gradients, 2 runs (5 atoms): 17 s (1,600 k-points) and 28 s (3,600 k-points) on 16 vCPUs (AMD EPYC).", "Our DFT code, r²SCAN single point (5 atoms, 880 k-points): 44 s on 4 vCPUs (AMD EPYC).", "Together these used 15 vCPU-minutes."]}}